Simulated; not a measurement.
{"formula": "Na2NiSi4O10", "space_group": "P-1", "property": "relaxed structure and formation energy", "method": {"name": "r²SCAN+U (U = 2.4 eV on Ni)", "program": "dft", "known_error": "On oxides and halides with a U in our tests, it missed measured formation enthalpies by 0.03 eV per atom and volumes by 1% on average. Its competing phases and elements may have used any of our builds. Put on one zero, their energies agreed within 0.13 meV per atom in nine of ten, but about one magnetic run in fifty ended in another state."}, "notes": ["A learned potential took the relaxation's first steps, and DFT finished it. No distortion of lower symmetry was looked for, except any that an order of spins or orbitals brings, so the crystal may be unstable against one.", "The hull is built from a list of measured and predicted phases of these elements, in the same method. Most of those were relaxed by a learned potential and then loosely by DFT, which in a few left the potential's cell as it was.", "The energies of the metals with a U, and of O₂, F₂ and Cl₂, each have a shift that is fitted to measured formation enthalpies.", "A label such as Na1 counts that element's sites, in the structure's order.", "The formation energy is relative to bcc Na, Ni's fitted energy, diamond Si and O₂'s fitted energy.", "Our list of phases has no other structure of this formula, so none was compared.", "In our tests on oxides of divalent Mn or Ni, the gap in r²SCAN with a U was mostly too narrow, by up to 1.8 eV.", "r²SCAN+U can choose the wrong magnetic order, or give one to a crystal that really has none."], "caution": "Some of these results are doubtful; see the notes after them.", "structure": {"cell": {"a": 6.95, "b": 7.613, "c": 9.761, "alpha": 101.11, "beta": 103.01, "gamma": 115.61}, "sites": [["Na", "2i", 0.1608, 0.256, 0.4778], ["Na", "2i", 0.2422, 0.7757, 0.9206], ["Ni", "2i", 0.2459, 0.1863, 0.0765], ["Si", "2i", 0.1056, 0.8593, 0.2397], ["Si", "2i", 0.2592, 0.5584, 0.3035], ["Si", "2i", 0.3111, 0.1195, 0.7491], ["Si", "2i", 0.4104, 0.7882, 0.6396], ["O", "2i", 0.0672, 0.8917, 0.081], ["O", "2i", 0.0772, 0.1286, 0.6838], ["O", "2i", 0.0886, 0.6358, 0.2267], ["O", "2i", 0.1533, 0.3183, 0.2292], ["O", "2i", 0.2483, 0.8946, 0.6386], ["O", "2i", 0.2881, 0.5999, 0.4807], ["O", "2i", 0.3483, 0.04, 0.3655], ["O", "2i", 0.3835, 0.1387, 0.9188], ["O", "2i", 0.4441, 0.7124, 0.7775], ["O", "2i", 0.4903, 0.2986, 0.702]], "relaxed_in": "r²SCAN+U (U = 2.4 eV on Ni)", "before_relaxation": {"source": "a calculated one from the Materials Project", "space_group": "P-1", "cell": {"a": 7.027, "b": 7.718, "c": 9.868, "alpha": 101.4, "beta": 102.74, "gamma": 115.3}, "sites": [["Na", "2i", 0.1577, 0.256, 0.4768], ["Na", "2i", 0.2415, 0.774, 0.9194], ["Ni", "2i", 0.2445, 0.1853, 0.0772], ["Si", "2i", 0.1033, 0.8593, 0.2401], ["Si", "2i", 0.2609, 0.5613, 0.3048], ["Si", "2i", 0.3137, 0.1203, 0.7504], ["Si", "2i", 0.4162, 0.7906, 0.6412], ["O", "2i", 0.065, 0.8895, 0.081], ["O", "2i", 0.08, 0.1284, 0.6837], ["O", "2i", 0.0887, 0.6384, 0.2312], ["O", "2i", 0.1542, 0.3225, 0.2296], ["O", "2i", 0.2539, 0.8968, 0.6403], ["O", "2i", 0.2944, 0.6024, 0.4826], ["O", "2i", 0.3435, 0.0409, 0.3649], ["O", "2i", 0.3828, 0.1397, 0.9198], ["O", "2i", 0.4483, 0.7155, 0.7788], ["O", "2i", 0.4923, 0.2983, 0.7043]]}}, "values": {"formation_energy_eV_per_atom": -2.729, "energy_above_hull_meV_per_atom": 7, "band_gap_eV": 3.68, "gap_is_direct": false, "least_direct_gap_eV": 4.04, "density_g_per_cm3": 2.92, "volume_Å3_per_atom": 12.6, "magnetic_order": "ferromagnetic", "kind_of_order_is_decided_in_this_method": false, "net_moment_μB_per_formula_unit": 2.0, "dimensions_of_bonding": 3, "is_polar": false, "nearest_neighbours_Å": {"Si–O": 1.57, "Ni–O": 2.01, "Na–O": 2.32}, "neighbours": {"Na1": "7 O at 2.37 to 2.72 Å", "Na2": "6 O at 2.32 to 2.78 Å [1 more O at 3.06 Å]", "Ni": "5 O at 2.01 to 2.12 Å [NiO₅ square pyramid]", "Si1, Si2, Si3 and Si4": "4 O at 1.57 to 1.65 Å [SiO₄ tetrahedron, angles 101 to 117°]", "O1": "1 Si at 1.60 Å, 2 Ni at 2.06 and 2.12 Å and 1 Na at 2.44 Å", "O2": "2 Si at 1.64 Å (132° apart) and 2 Na at 2.47 and 2.58 Å", "O3, O7 and O10": "2 Si at 1.63 to 1.64 Å (135 to 154° apart) and 1 Na at 2.64 to 2.78 Å", "O4 and O8": "1 Si at 1.58 Å, 1 Ni at 2.02 to 2.04 Å (Si–O–Ni 125 to 131°) and 2 Na at 2.44 to 2.55 Å", "O5 and O6": "2 Si at 1.64 to 1.65 Å (128 to 141° apart) and 1 Na at 2.37 to 2.43 Å", "O9": "1 Si at 1.57 Å, 1 Ni at 2.01 Å (Si–O–Ni 122°) and 1 Na at 2.32 Å"}, "shortest_distances_of_other_pairs_Å": {"Si–Si": 2.96, "Na–Si": 3.06, "Ni–Ni": 3.11, "Ni–Si": 3.13, "Na–Ni": 3.19, "Na–Na": 3.43}, "lowest_mixture_of_other_formulas": [{"formula": "Na2Si2O5", "space_group": "P2_1/c", "share_of_atoms": 0.529, "formation_energy_eV_per_atom": -2.81, "structure_is_from": "the Materials Project"}, {"formula": "SiO2", "space_group": "P3_221", "share_of_atoms": 0.265, "formation_energy_eV_per_atom": -3.12, "structure_is_from": "the Materials Project"}, {"formula": "Ni2SiO4", "space_group": "Fd-3m", "share_of_atoms": 0.206, "formation_energy_eV_per_atom": -2.048, "structure_is_from": "the Materials Project"}], "energy_above_that_mixture_meV_per_atom": 7}, "notes_on_the_results": {"notes": ["Another state ties with parallel spins, which are shown by convention.", "Through its 7 O, Na1 shares edges with 1 Na and 4 Si, and corners with 1 Na, 1 Ni and 5 Si. Through its 6 O, Na2 shares edges with 1 Na, 3 Ni and 1 Si, and corners with 1 Na (Na–O–Na 110°) and 5 Si. Through its 5 O, Ni shares edges with 3 Na and 1 Ni, and corners with 1 Na and 5 Si. Through its 4 O, each Si shares edges with 0 to 2 Na, and corners with 1 to 4 Na, 1 to 2 Ni and 3 Si (Si–O–Si 128 to 154°).", "The relaxed crystal is itself among the listed phases, one from the Materials Project, and the Materials Project or the COD lists a sample in its space group.", "The magnetic order is undecided, since the lowest states are too close to rank with confidence.", "The gap depends on the order: in r²SCAN+U and on the same k-points, another state, with opposed spins and no net moment, has a gap that is 0.07 eV wider.", "Occupations of the d shells' natural orbitals, out of 1 for each spin, with U = 2.4 eV on Ni: Ni, majority 1.00 × 3, 0.99 × 2 and minority 1.00 × 3, 0.14, 0.09.", "The band gap runs from the top of the valence bands at Γ in the majority spin to the bottom of the conduction bands at Γ in the other. The least direct gap within one spin lies at Γ."]}, "run_times": {"relaxation_and_ground_state": ["The learned potential PET-OMat, first guess at the structure, which DFT may not use (34 atoms): 17 s on 4 vCPUs (AMD EPYC).", "r²SCAN+U single point, 26 runs: from 8 s (34 atoms, 24 k-points, light settings) to 54 s (68 atoms, 48 k-points, spin-polarised) on 16 vCPUs (AMD EPYC), summing to 10 min.", "r²SCAN+U relaxation, 2 runs (34 atoms, 24 k-points): 27 s (9 steps) and 29 s (spin-polarised, 6 steps) on 16 vCPUs (AMD EPYC).", "r²SCAN+U single point with band energies, 2 runs (34 atoms, 96 k-points, spin-polarised): 49 s (bands at 24 k-points) and 75 s (bands at 104 k-points) on 16 vCPUs (AMD EPYC).", "Together these used 3.5 vCPU-hours."]}}